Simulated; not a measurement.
{"material": "amorphous Ga₁₇As₇Sn₅Se₇₁", "family": "selector and phase-change alloys", "design": {"base": "Se", "second": "As", "second_percent": 7, "third": "Ga", "third_percent": 17, "fourth": "Sn", "fourth_percent": 5}, "nominal_atomic_percent": {"As": 7.0, "Ga": 17.0, "Se": 71.0, "Sn": 5.0}, "method": "One cell of this glass, which learned potentials quenched from the melt and DFT then relaxed. One cell's values scatter about the glass's. The melts were cooled under a load, which was chosen to bring six trial glasses near their measured densities. So fast a quench leaves more disorder than a real glass has, and the composition may really crystallise or unmix. VASP then calculated the cells in r²SCAN+rVV10 at one k-point, without spin. A cell counts as relaxed if no force is over 0.15 eV/Å. A learned potential proposes how the ions follow a strain or a field, and directions in which it slides are pinned. That can leave one cell's modulus a fifth too high. The moduli are Voigt's averages, an upper bound. Neighbours are counted within 0.4 Å of the sum of their covalent radii but not across four-membered rings, and their means are over the atoms. The mean bond length averages each kind of bond's median. The formation energy is from the elements' crystals and molecules, whose runs had their own cutoff and k-meshes, with no correction. The electrons' responses are plain r²SCAN's. The spectrum is of independent electrons on a finer mesh, with the empty bands raised by HSE06's shift. Tauc's line is fitted where α is 100,000 to 400,000 per cm. The index is at 1550 nm, from that spectrum alone. The index leaves out the defects' absorption, below the Tauc gap or under 0.25 eV in r²SCAN. A nearly gapless cell's index can be a fifth from the others'.", "check_against_measurements": {"summary": "Against measurements on chalcogenide films and glasses, this method's mean error, and its root-mean-square error in a change, were: density 3% low and 4% (32 cases, and 1 with no value); Young's modulus 14% low and 20% (32 cases); index 7% high and 11% (18 cases); dielectric constant κ 4% high and 24% (8 cases, and 2 with no value); Tauc gap 22% low and 29% (27 cases). Over amorphous materials of all sorts, they were 1% high and 2% for 50 bond lengths, and 1% high and 13% for 53 coordination numbers. Between like materials the Tauc gap did no better than predicting no change. There were too few cases to judge dielectric constant κ. No formation energy or thermal conductivity was compared.", "properties": {"density": {"bar": "met", "least_change_taken_as_resolved": "10%"}, "Young's modulus": {"bar": "missed, with an error in a change of 20%, against a bar of 13% and 44% for predicting no change", "least_change_taken_as_resolved": "22%"}, "refractive index": {"bar": "missed, with an error in a change of 11%, against a bar of 3.5% and 22% for predicting no change", "least_change_taken_as_resolved": "13%"}, "mean bond length": {"bar": "missed, with an error in a change of 2.7% among films, against a bar of 2% and 22% for predicting no change", "least_change_taken_as_resolved": "4%"}, "mean coordination number": {"bar": "missed, with an error in a change of 13% (15% among films), against a bar of 10% and 69% for predicting no change", "least_change_taken_as_resolved": "17%"}}, "failed": {"Tauc gap, between like materials": "an error in a change of 29%, against a bar of 9% and 24% for predicting no change"}}, "atoms_in_the_cell": {"As": 7, "Ga": 17, "Se": 71, "Sn": 5}, "density_g_per_cm3": 4.609, "youngs_modulus_gpa": 19.6, "mean_coordination": 2.7, "mean_bond_length_angstrom": 2.436, "formation_energy_ev_per_atom": -0.283, "bulk_modulus_gpa": 15.331, "shear_modulus_gpa": 7.615, "failures": [], "structure_from_the_learned_potential": {"cubic_cell_side_angstrom": 14.076, "positions_angstrom": {"As": [[2.869, 7.218, 8.823], [7.444, 12.371, 1.294], [0.129, 6.866, 2.571], [8.353, 0.082, 10.922], [0.272, 10.283, 0.97], [6.47, 12.313, 9.227], [1.416, 0.327, 3.189]], "Ga": [[8.721, 6.101, 8.171], [8.965, 9.21, 1.853], [13.033, 9.723, 11.342], [11.562, 1.753, 5.138], [11.638, 1.429, 12.374], [6.325, 8.98, 7.131], [8.52, 7.326, 4.759], [12.544, 6.543, 9.185], [13.834, 12.888, 13.295], [13.953, 9.296, 7.179], [9.583, 0.309, 3.326], [9.698, 5.081, 11.631], [13.552, 12.658, 6.375], [9.508, 6.072, 2.003], [12.231, 12.784, 2.918], [9.278, 3.803, 4.71], [11.029, 12.046, 10.842]], "Se": [[10.861, 6.947, 3.928], [5.481, 10.851, 12.694], [5.201, 10.065, 2.724], [7.278, 1.907, 11.994], [7.237, 11.154, 3.407], [3.874, 6.834, 2.4], [4.578, 7.987, 5.816], [8.802, 10.842, 0.134], [3.602, 9.105, 10.154], [10.059, 13.568, 12.555], [1.533, 1.747, 9.847], [11.894, 6.219, 11.535], [12.719, 0.742, 6.886], [3.287, 8.27, 12.337], [5.555, 12.806, 13.931], [1.495, 12.565, 7.626], [3.181, 4.446, 6.983], [3.678, 13.575, 3.273], [5.537, 0.396, 6.774], [6.089, 4.283, 0.14], [10.81, 7.275, 7.664], [4.778, 2.371, 0.26], [1.498, 1.693, 5.205], [9.933, 0.977, 9.154], [2.007, 7.202, 1.039], [13.596, 4.613, 0.168], [10.174, 12.192, 4.004], [13.636, 1.135, 13.557], [4.49, 13.174, 10.236], [2.022, 10.333, 7.103], [11.879, 1.103, 2.763], [6.25, 2.178, 8.109], [8.825, 4.221, 9.619], [7.223, 10.915, 11.132], [13.287, 4.326, 11.987], [0.636, 4.729, 3.596], [2.587, 2.985, 0.868], [7.348, 7.895, 9.072], [13.202, 4.56, 8.091], [5.142, 3.519, 4.086], [3.986, 10.043, 4.694], [10.924, 9.239, 3.238], [8.296, 9.464, 5.782], [3.054, 2.269, 11.585], [8.059, 0.559, 1.504], [2.25, 5.81, 10.666], [11.989, 1.653, 10.047], [10.235, 7.563, 0.227], [1.765, 11.943, 0.068], [11.367, 4.045, 1.054], [12.178, 10.695, 6.561], [7.793, 5.367, 5.988], [10.613, 9.718, 11.279], [12.265, 11.636, 0.703], [11.585, 4.141, 5.121], [13.896, 8.694, 13.305], [8.568, 3.91, 2.425], [13.467, 12.117, 10.979], [10.059, 12.636, 8.719], [4.762, 5.749, 8.142], [5.21, 10.997, 7.736], [0.195, 7.2, 6.075], [0.274, 12.311, 4.002], [5.445, 7.563, 12.85], [0.95, 8.405, 4.185], [14.007, 8.424, 9.516], [9.035, 1.472, 5.384], [5.741, 5.342, 12.106], [8.433, 6.565, 13.027], [10.135, 3.18, 13.276], [7.467, 7.437, 2.569]], "Sn": [[4.023, 1.41, 4.958], [9.631, 9.583, 8.436], [3.096, 4.474, 2.896], [5.21, 1.521, 10.41], [1.479, 4.142, 8.917]]}}, "structure_relaxed_by_dft": {"cubic_cell_side_angstrom": 14.177, "positions_angstrom": {"As": [[2.867, 7.349, 8.925], [7.571, 12.402, 1.241], [0.065, 6.851, 2.561], [8.378, 0.077, 11.034], [0.142, 10.3, 0.97], [6.534, 12.426, 9.226], [1.404, 0.374, 3.379]], "Ga": [[8.766, 6.128, 8.236], [8.932, 9.33, 2.02], [13.06, 9.764, 11.393], [11.619, 1.75, 5.242], [11.691, 1.402, 12.461], [6.39, 9.054, 7.136], [8.588, 7.349, 4.818], [12.622, 6.595, 9.238], [13.869, 12.943, 13.413], [14.043, 9.334, 7.178], [9.667, 0.287, 3.364], [9.797, 5.113, 11.701], [13.655, 12.702, 6.466], [9.557, 6.11, 2.048], [12.331, 12.893, 3.001], [9.32, 3.808, 4.79], [11.067, 12.108, 10.911]], "Se": [[10.934, 6.977, 3.975], [5.482, 11.013, 12.702], [5.276, 10.1, 2.705], [7.374, 1.918, 12.108], [7.347, 11.112, 3.381], [3.829, 6.804, 2.305], [4.635, 8.06, 5.823], [8.821, 10.761, 0.095], [3.584, 9.245, 10.287], [10.101, 13.634, 12.619], [1.67, 1.894, 9.983], [12.015, 6.205, 11.593], [12.827, 0.71, 6.957], [3.309, 8.431, 12.473], [5.699, 12.925, 14.008], [1.532, 12.578, 7.671], [3.236, 4.574, 7.08], [3.678, 13.749, 3.394], [5.633, 0.48, 6.847], [6.206, 4.446, 0.09], [10.858, 7.299, 7.731], [4.947, 2.496, 0.313], [1.564, 1.734, 5.408], [9.969, 0.941, 9.21], [1.93, 7.172, 1.0], [13.765, 4.572, 0.025], [10.269, 12.28, 4.061], [13.705, 1.099, 13.62], [4.59, 13.387, 10.236], [2.035, 10.347, 7.103], [11.967, 1.118, 2.844], [6.422, 2.269, 8.133], [8.891, 4.255, 9.686], [7.241, 11.029, 11.172], [13.416, 4.281, 11.958], [0.551, 4.689, 3.502], [2.699, 3.014, 0.838], [7.363, 7.93, 9.099], [13.343, 4.578, 8.226], [5.17, 3.592, 4.124], [4.04, 10.086, 4.68], [11.059, 9.212, 3.153], [8.403, 9.522, 5.809], [3.243, 2.441, 11.661], [8.181, 0.501, 1.492], [2.227, 5.969, 10.794], [11.932, 1.797, 10.115], [10.287, 7.56, 0.238], [1.676, 11.932, 0.08], [11.544, 4.063, 0.985], [12.255, 10.751, 6.621], [7.822, 5.403, 6.056], [10.626, 9.776, 11.324], [12.292, 11.736, 0.769], [11.588, 4.141, 5.335], [13.859, 8.737, 13.39], [8.695, 3.92, 2.477], [13.506, 12.161, 11.086], [10.237, 12.762, 8.742], [4.795, 5.887, 8.287], [5.26, 11.068, 7.785], [0.125, 7.203, 6.09], [0.281, 12.404, 4.068], [5.489, 7.663, 12.889], [0.968, 8.34, 4.199], [14.064, 8.499, 9.556], [9.097, 1.444, 5.427], [5.613, 5.425, 12.181], [8.566, 6.691, 13.002], [10.247, 3.211, 13.381], [7.507, 7.441, 2.629]], "Sn": [[4.082, 1.495, 5.065], [9.652, 9.609, 8.513], [3.072, 4.455, 2.917], [5.349, 1.622, 10.426], [1.552, 4.283, 9.027]]}}, "run_times": ["melt and quench on a learned NEP in LAMMPS, and an anneal on PET-MAD-S 1.6, 6 runs (100 atoms): 1,045 to 1,451 s each on 4 vCPUs (AMD EPYC).", "r²SCAN+rVV10 relaxation in VASP, 6 runs (100 atoms): 557 to 2,088 s each on 16 vCPUs (AMD EPYC, Intel Xeon).", "r²SCAN response to a field in VASP, with no result, 2 runs: 110 to 133 s each on 16 vCPUs (AMD EPYC).", "r²SCAN+rVV10 elastic constants in VASP, 6 runs (100 atoms): 796 to 1,444 s each on 16 vCPUs (AMD EPYC, Intel Xeon).", "HSE06 levels in VASP, 4 runs (100 atoms): 163 to 212 s each on 16 vCPUs (AMD EPYC, Intel Xeon).", "r²SCAN optical spectrum in VASP, 4 runs (100 atoms): 580 to 787 s each on 16 vCPUs (AMD EPYC).", "r²SCAN response to a field in VASP, 2 runs (100 atoms): 1,843 to 2,732 s each on 16 vCPUs (AMD EPYC).", "r²SCAN+rVV10 force constants in VASP, 2 runs (100 atoms): 722 to 738 s each on 16 vCPUs (AMD EPYC)."]}